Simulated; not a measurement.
{"formula": "Ba2Ag3Sn", "space_group": "Fmmm", "property": "plasma frequency and Fermi velocity", "method": {"name": "r²SCAN", "program": "The DFT code and BoltzTraP2 26.3.1", "known_error": "In our tests on 28 metals, its plasma frequencies missed the measured ones by 13% in the median and were mostly too high, most of all in the magnets Fe and FeSn, at 1.7 and 2.6 times the measured."}, "notes": ["BoltzTraP2 interpolated the bands from 5046 irreducible k-points. The sums over the Fermi surface are at 300 K, without spin–orbit coupling. The plasma frequency is Drude's, unscreened. All electrons are taken to have one mean free path λ, which isn't calculated. Correlations that make electrons heavier are left out."], "structure": {"cell": {"a": 9.292, "b": 9.626, "c": 16.911}, "sites": [["Ba", "8f", 0.25, 0.25, 0.25], ["Ba", "8g", 0.2433, 0, 0], ["Ag", "8i", 0, 0, 0.1671], ["Ag", "16m", 0, 0.2499, 0.4177], ["Sn", "8i", 0, 0, 0.3348]], "relaxed_in": "r²SCAN", "starting_structure": "a calculated one from the Alexandria database"}, "values": {"plasma_frequency_eV": 2.34, "rms_fermi_velocity_1e5_m_per_s": 3.55, "resistivity_times_mean_free_path_1e-16_ohm_m2": 38.0, "lowest_plasma_frequency_eV": 1.11, "highest_plasma_frequency_eV": 3.07, "resistivity_times_mean_free_path_along_best_axis_1e-16_ohm_m2": 23.6, "resistivity_times_mean_free_path_along_worst_axis_1e-16_ohm_m2": 120}, "ground_state": {"method": "r²SCAN", "program": "dft", "energy_above_hull_meV_per_atom": 48, "magnetic_order": "none"}, "notes_on_the_results": {"notes": ["The plasma frequency is 3.07 eV along c, 2.39 along b and 1.11 along a, with a root mean square of 2.34. On their own k-mesh, these sums have 0.52 states per eV and atom at the Fermi level.", "The resistivity times λ is 23.6 × 10⁻¹⁶ Ω m² along c, 35.6 along b and 120 along a, with a harmonic mean of 38.0."]}, "run_times": {"this_property": ["r²SCAN single point with band energies, 17 runs (12 atoms, 128 k-points): from 13 s (bands at 45 k-points) to 1.8 min (bands at 908 k-points) on 16 vCPUs, summing to 11 min.", "BoltzTraP2, band interpolation and Boltzmann transport, 5 runs (12 atoms, 6 bands): from 2 s (110 irreducible k-points) to 15 s (1,815 irreducible k-points) on 4 vCPUs (AMD EPYC), summing to 28 s.", "BoltzTraP2, band interpolation and Boltzmann transport (12 atoms, 6 bands, 5,046 irreducible k-points): 70 s on 32 vCPUs (AMD EPYC).", "Together these used 3.7 vCPU-hours."]}}